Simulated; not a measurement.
{"formula": "Ba2ZnBiP", "space_group": "P2_1/m", "property": "relaxed structure and formation energy", "method": {"name": "r²SCAN+rVV10", "program": "our DFT code", "known_error": "On compounds with a large volume per atom in our tests, it missed measured formation enthalpies by 0.06 eV per atom and volumes by 1.7% on average. Its competing phases and elements may have used any of our builds. Put on one zero, their energies agreed within 0.13 meV per atom in nine of ten, but about one magnetic run in fifty ended in another state."}, "notes": ["A learned potential took the relaxation's first steps, and DFT finished it. No distortion of lower symmetry was looked for, except any that an order of spins or orbitals brings, so the crystal may be unstable against one.", "The values with spin–orbit coupling rest on a further run, with no atom moved. All the others leave it out. In our tests on six compounds, our DFT code and VASP differed by 0.01 eV per atom on average in the coupling's effect on the formation energy.", "The hull is built from a list of measured and predicted phases of these elements, in the same method. Most of those were relaxed by a learned potential and then loosely by DFT, which in a few left the potential's cell as it was.", "Without spin–orbit coupling, which lowers free atoms of Tl, Pb, Bi and Po, the cohesive energy is too high.", "A label such as Ba1 counts that element's sites, in the structure's order.", "Our list of phases has no other structure of this formula, so none was compared.", "Without spin–orbit coupling, the gap in r²SCAN+rVV10 of a compound of Pb, Bi or Po can be far wider than the real one, as it is in PbTe and Bi₂Te₃.", "With spin–orbit coupling a gap in r²SCAN+rVV10 is usually too narrow, so it needn't be nearer the real one than the gap without."], "caution": "Some of these results are doubtful; see the notes after them.", "structure": {"cell": {"a": 7.794, "b": 4.65, "c": 9.96, "beta": 106.88}, "sites": [["Ba", "2e", 0.1984, 0.25, 0.3939], ["Ba", "2e", 0.2322, 0.25, 0.9691], ["Zn", "2e", 0.5236, 0.25, 0.7413], ["Bi", "2e", 0.6783, 0.25, 0.3029], ["P", "2e", 0.8261, 0.25, 0.8261]], "relaxed_in": "r²SCAN+rVV10", "before_relaxation": {"source": "a calculated one from the Alexandria database", "space_group": "P2_1/m", "cell": {"a": 7.939, "b": 4.705, "c": 10.099, "beta": 107.2}, "sites": [["Ba", "2e", 0.2004, 0.25, 0.3924], ["Ba", "2e", 0.2289, 0.25, 0.9697], ["Zn", "2e", 0.5232, 0.25, 0.7431], ["Bi", "2e", 0.6805, 0.25, 0.3025], ["P", "2e", 0.8255, 0.25, 0.8261]]}}, "values": {"formation_energy_eV_per_atom": -1.027, "energy_above_hull_meV_per_atom": 5, "cohesive_energy_eV_per_atom": 3.47, "band_gap_eV": 0.54, "gap_is_direct": false, "least_direct_gap_eV": 0.55, "density_g_per_cm3": 5.58, "volume_Å3_per_atom": 34.55, "magnetic_order": "none", "formation_energy_with_spin_orbit_eV_per_atom": -1.016, "band_gap_with_spin_orbit_eV": 0.39, "least_direct_gap_with_spin_orbit_eV": 0.44, "dimensions_of_bonding": 3, "is_polar": false, "nearest_neighbours_Å": {"Zn–P": 2.26, "Zn–Bi": 2.77, "Ba–P": 3.07}, "neighbours": {"Ba1": "2 P at 3.16 Å (95° apart), 3 Zn (1 at 3.65 and 2 at 3.69 Å) and 3 Bi (2 at 3.71 and 1 at 3.89 Å) [1 more Bi at 4.10 Å]", "Ba2": "3 P (1 at 3.07 and 2 at 3.21 Å), 3 Zn (1 at 3.65 and 2 at 3.76 Å) and 2 Bi at 3.79 Å [1 more Bi at 4.05 Å]", "Zn": "1 P at 2.26 Å and 2 Bi at 2.77 Å", "Bi": "2 Zn at 2.77 Å (114° apart) and 5 Ba (2 at 3.71, 2 at 3.79 and 1 at 3.89 Å) [2 more Ba at 4.05 to 4.10 Å]", "P": "1 Zn at 2.26 Å and 5 Ba (1 at 3.07, 2 at 3.16 and 2 at 3.21 Å) [PZnBa₅ octahedron, angles 84 to 100°]"}, "lowest_mixture_of_other_formulas": [{"formula": "Ba5Bi4", "space_group": "Cmce", "share_of_atoms": 0.45, "formation_energy_eV_per_atom": -1.187, "structure_is_by_analogy": true}, {"formula": "BaZn2P2", "space_group": "Pnma", "share_of_atoms": 0.268, "formation_energy_eV_per_atom": -0.853, "structure_is_by_analogy": true}, {"formula": "Ba2ZnP2", "space_group": "Ibam", "share_of_atoms": 0.232, "formation_energy_eV_per_atom": -1.114, "structure_is_by_analogy": true}, {"formula": "BaZn13", "space_group": "Fm-3c", "share_of_atoms": 0.05, "formation_energy_eV_per_atom": -0.219, "structure_is_from": "the Materials Project"}], "energy_above_that_mixture_meV_per_atom": 5}, "notes_on_the_results": {"notes": ["With a gap as narrow as this crystal's, r²SCAN+rVV10 can put the wrong valley lowest, as it does in Ge.", "Through its 2 P, Ba1 shares an edge with 1 Ba, and corners with 6 Ba (Ba–P–Ba 95 to 169°). Through its 3 P, Ba2 shares edges with 3 Ba, and corners with 6 Ba (Ba–P–Ba 93 to 169°). That count leaves out Zn and Bi.", "The formation energy is relative to bcc Ba, hcp Zn, rhombohedral Bi and black P (measured enthalpies usually start from red P or else from white P, which lies higher).", "The relaxed crystal is itself among the listed phases, one from Alexandria.", "No moments survive from a start with parallel spins.", "The band gap is indirect, from Γ to a point near k = (0.3, 0.46, −0.18). The least direct gap lies at Γ. Here k is in the reciprocal axes of the conventional cell.", "Spin–orbit coupling changes the gap by at most a third, and on average narrows the direct gaps by under a third of the least one, so the bands are taken not to be inverted by it."]}, "run_times": {"relaxation_and_ground_state": ["The learned potential PET-MAD, first guess at the structure, which DFT may not use (10 atoms): 11 s on 4 vCPUs (AMD EPYC).", "Our DFT code, r²SCAN+rVV10 single point, 2 runs (10 atoms): 11 s (36 k-points) and 21 s (32 k-points, spin-polarised) on 4 vCPUs (AMD EPYC).", "Our DFT code, r²SCAN+rVV10 single point, 2 runs (10 atoms): 8 s (120 k-points) and 9 s (128 k-points) on 16 vCPUs (AMD EPYC).", "Our DFT code, r²SCAN+rVV10 relaxation (10 atoms, 48 k-points, 7 steps): 13 s on 16 vCPUs (AMD EPYC).", "Our DFT code, r²SCAN+rVV10 single point with band energies, 2 runs (10 atoms, 72 k-points): 10 s (bands at 20 k-points) and 15 s (bands at 119 k-points) on 16 vCPUs (AMD EPYC).", "Our DFT code, r²SCAN+rVV10 single point with band energies (10 atoms, 72 k-points, bands at 15 k-points): 18 s on 4 vCPUs (AMD EPYC).", "Our DFT code, r²SCAN+rVV10+SOC single point with band energies, 2 runs (10 atoms, 36 k-points): 15 s (bands at 12 k-points) and 26 s (with a search for the band edges over many further k-points) on 16 vCPUs (AMD EPYC).", "Together these used 30 vCPU-minutes."]}}